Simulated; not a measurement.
{"formula": "La8Rh5Au", "space_group": "I-4", "property": "electric field gradients and quadrupole couplings", "method": {"name": "r²SCAN", "program": "dft", "known_error": "These runs use's own PAW data, which differ from the ground state's."}, "notes": ["The gradients are for atoms at rest. Vzz is the tensor's principal value of largest size. A coupling is the size of eQVzz/h, for the isotope's tabulated quadrupole moment Q (Stone, IAEA, INDC(NDS)-0833, 2021). A site's number counts its element's sites in the structure's order.", "Spin–orbit coupling is left out, which can move the gradients at and beside Au. In our tests it moved some heavy elements' by next to nothing, and Bi's in Bi₂Se₃ by over half."], "caution": "Some of these results are doubtful; see the notes after them.", "values": {"sites": {"La1": {"Vzz_1e21_V_per_m2": -4.98, "asymmetry": 0.49, "isotope": "139La", "quadrupole_coupling_size_MHz": 24.8, "highest_NQR_line_MHz": 5.18}, "La2": {"Vzz_1e21_V_per_m2": -6.05, "asymmetry": 0.29, "isotope": "139La", "quadrupole_coupling_size_MHz": 30.1, "highest_NQR_line_MHz": 6.4}, "Rh1": {"Vzz_1e21_V_per_m2": -12.2, "asymmetry": 0.0}, "Rh2": {"Vzz_1e21_V_per_m2": -14.5, "asymmetry": 0.29}, "Au": {"Vzz_1e21_V_per_m2": -26.4, "asymmetry": 0.0, "Vzz_axis": "along c", "isotope": "197Au", "quadrupole_coupling_size_MHz": 350, "highest_NQR_line_MHz": 175}}}, "structure": {"cell": {"a": 9.144, "c": 8.909}, "sites": [["La", "8g", 0.0508, 0.2996, 0.9254], ["La", "8g", 0.0611, 0.1853, 0.3278], ["Rh", "2a", 0, 0, 0], ["Rh", "8g", 0.1334, 0.2449, 0.6251], ["Au", "2c", 0, 0.5, 0.25]], "relaxed_in": "r²SCAN", "starting_structure": "a calculated one from the Alexandria database"}, "ground_state": {"method": "r²SCAN", "program": "dft", "energy_above_hull_meV_per_atom": 0, "magnetic_order": "none"}, "notes_on_the_results": {"notes": ["By Löwdin's projections in the DFT code, Au's d orbitals hold 9.58 electrons, and dxy + dx²−y² − (dxz + dyz)/2 − dz² is −0.03, with z along the axis of Vzz. These counts move charge from anions to cations, so they compare only between sites with like neighbours, and to about 0.03 electron. A positive imbalance makes Vzz more positive, but uneven p orbitals, which aren't counted, often outweigh it.", "The gradient at Au is less sure than the known error says. Those of linear gold(I) were 11 to 38% too small, and those of square-planar gold(III) up to 1.9 mm/s off, most of all where the measured one is near zero.", "At La1, La2, Rh1 and Rh2, a coarser mesh of k-points may change the gradient by up to a quarter, or by 0.04 × 10²¹ V/m² where it is small."]}, "run_times": {"this_property": ["r²SCAN single point with electric field gradients (14 atoms, 500 k-points): 1.8 min on 4 vCPUs (Intel Xeon).", "r²SCAN single point with electric field gradients on a coarser k-mesh as a check (14 atoms, 256 k-points): 86 s on 4 vCPUs (Intel Xeon).", "r²SCAN single point (14 atoms, 256 k-points): 34 s on 16 vCPUs (Intel Xeon).", "Together these used 22 vCPU-minutes."]}}